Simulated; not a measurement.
{"formula": "SrGeSe2", "space_group": "Pmn2_1", "property": "electric field gradients and quadrupole couplings", "method": {"name": "r²SCAN+rVV10", "program": "dft", "known_error": "In our tests on 74 crystals, 83 quadrupole couplings of various elements lay typically 10% from the measured ones, and within 25% four times in five, though small ones can be far off."}, "notes": ["The gradients are for atoms at rest. Vzz is the tensor's principal value of largest size. A coupling is the size of eQVzz/h, for the isotope's tabulated quadrupole moment Q (Stone, IAEA, INDC(NDS)-0833, 2021). A site's number counts its element's sites in the structure's order.", "The remaining notes are on the crystal's structure and ground state.", "The gap in r²SCAN+rVV10 is typically 20 to 30% too narrow, by our tests."], "structure": {"cell": {"a": 4.151, "b": 11.959, "c": 4.4}, "sites": [["Sr", "2a", 0, 0.1334, 0], ["Ge", "2a", 0, 0.6182, -0.0122], ["Se", "2a", 0, 0.3912, 0.8638], ["Se", "2a", 0, 0.8696, 0.002]], "relaxed_in": "r²SCAN+rVV10", "starting_structure": "a calculated one from the Open Quantum Materials Database"}, "values": {"sites": {"Sr": {"Vzz_1e21_V_per_m2": 4.35, "asymmetry": 0.51, "isotope": "87Sr", "quadrupole_coupling_size_MHz": 32.1, "highest_NQR_line_MHz": 5.23}, "Ge": {"Vzz_1e21_V_per_m2": 3.49, "asymmetry": 0.56, "Vzz_axis": "towards a neighbouring Se", "isotope": "73Ge", "quadrupole_coupling_size_MHz": 16.6, "highest_NQR_line_MHz": 2.69}, "Se1": {"Vzz_1e21_V_per_m2": -15.3, "asymmetry": 0.68}, "Se2": {"Vzz_1e21_V_per_m2": 10.6, "asymmetry": 0.34}}}, "ground_state": {"method": "r²SCAN+rVV10", "program": "dft", "energy_above_hull_meV_per_atom": 114, "magnetic_order": "none"}, "notes_on_the_results": {"notes": ["By Löwdin's projections, Ge's p orbital along the axis of Vzz holds 0.60 electrons, and the two across it 0.64 each on average. These counts move charge from anions to cations, so they compare only between sites with like neighbours, and to about 0.03 electron. In our tests an imbalance of under 0.2 electron followed the gradient poorly.", "The remaining notes are on the crystal's structure and ground state.", "Another structure of this formula, one from OQMD in space group Pmc2_1, lies 72 meV per atom below the crystal."]}, "run_times": {"this_property": ["r²SCAN+rVV10 single point with electric field gradients (8 atoms, 196 k-points): 32 s on 4 vCPUs (Intel Xeon).", "r²SCAN+rVV10 single point (8 atoms, 196 k-points): 44 s on 4 vCPUs (Intel Xeon).", "Together these used 5.1 vCPU-minutes."]}}